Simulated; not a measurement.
{"formula": "Al5O3N3", "space_group": "Pmm2", "property": "band gap", "method": {"name": "HSE06, without phonons or spin–orbit coupling, but for the values that name the coupling", "program": "dft"}, "notes": ["Coordinates of k are in the reciprocal axes of the conventional cell."], "values": {"band_gap_eV": 5.04, "gap_type": "indirect", "valence_top_at": "Γ", "conduction_bottom_at": "zone-boundary point k = (0.5, 0.5, 0)", "least_direct_gap_eV": 5.18, "least_direct_gap_at": "Γ", "band_gap_with_spin_orbit_eV": 5.04}, "structure": {"cell": {"a": 3.059, "b": 9.286, "c": 4.369}, "sites": [["Al", "1a", 0, 0, 0], ["Al", "2g", 0, 0.3354, 0.0098], ["Al", "2h", 0.5, 0.1653, 0.5042], ["O", "1b", 0, 0.5, 0.8452], ["O", "2h", 0.5, 0.3075, 0.2291], ["N", "1c", 0.5, 0, 0.2529], ["N", "2g", 0, 0.1696, 0.7497]], "relaxed_in": "r²SCAN", "starting_structure": "a calculated one from the Alexandria database"}, "ground_state": {"method": "r²SCAN", "program": "dft", "energy_above_hull_meV_per_atom": 117, "band_gap_eV": 4.16, "magnetic_order": "none"}, "notes_on_the_results": {"notes": ["Spin–orbit coupling doesn't change the gap in r²SCAN on this structure, and so is taken not to change HSE06's."], "on_the_method": {"known_error": "In our tests on crystals other than halides to which it gave 4 to 6 eV, HSE06 missed 14 measured band gaps by 0.4 eV on average, nearly always too narrow, and 28 edges of absorption by as much, either way."}}, "run_times": {"this_property": ["HSE06 single point with band energies (11 atoms, 36 k-points, bands at 3 k-points): 6 s on 16 vCPUs (Intel Xeon).", "r²SCAN+SOC single point with band energies (11 atoms, 72 k-points, with a search for the band edges over many further k-points): 23 s on 16 vCPUs (AMD EPYC).", "Together these used 7.7 vCPU-minutes.", "Of these, the runs added for a study of the band edges with spin–orbit coupling (methods run: r²SCAN+SOC) used 6.1 vCPU-minutes.", "A calculation may also rest on runs that weren't added for it."]}}